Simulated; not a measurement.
{"formula": "LiBiO2", "space_group": "P4/nmm", "property": "relaxed structure and formation energy", "method": {"name": "r²SCAN+rVV10", "program": "dft", "known_error": "On layered crystals in our tests, it missed measured formation enthalpies by 0.08 eV per atom and volumes by 1.9% on average. Its competing phases and elements may have used one too. Put on one zero, their energies agreed within 0.13 meV per atom in nine of ten, but about one magnetic run in fifty ended in another state."}, "notes": ["A learned potential took the relaxation's first steps, and DFT finished it. No distortion of lower symmetry was looked for, except any that an order of spins or orbitals brings, so the crystal may be unstable against one.", "The values with spin–orbit coupling rest on a further run, with no atom moved. All the others leave it out. In our tests on four compounds of Pb, formation energies lay 0.12 eV per atom below measured enthalpies on average without the coupling, and 0.03 below with it.", "The hull is built from a list of measured and predicted phases of these elements, in the same method. Most of those were relaxed by a learned potential and then loosely by DFT, which in a few left the potential's cell as it was.", "Without spin–orbit coupling, which lowers free atoms of Tl, Pb, Bi and Po, the cohesive energy is too high.", "A label such as O1 counts that element's sites, in the structure's order.", "The formation energy is relative to bcc Li, rhombohedral Bi and O₂ molecules.", "A real form can lie above another if it is made at high pressure or temperature. DFT can also misrank two forms, as r²SCAN puts rutile above anatase, and hcp Co above bcc.", "The gap in r²SCAN+rVV10 is typically 20 to 30% too narrow, by our tests.", "With spin–orbit coupling a gap in r²SCAN+rVV10 is usually too narrow, so it needn't be nearer the real one than the gap without."], "structure": {"origin_choice": 2, "cell": {"a": 3.431, "c": 9.322}, "sites": [["Li", "2a", 0.75, 0.25, 0], ["Bi", "2c", 0.25, 0.25, 0.3125], ["O", "2c", 0.25, 0.25, 0.0955], ["O", "2c", 0.25, 0.25, 0.6861]], "relaxed_in": "r²SCAN+rVV10", "before_relaxation": {"source": "a calculated one from the Materials Project", "space_group": "P4/nmm", "origin_choice": 2, "cell": {"a": 3.443, "c": 9.289}, "sites": [["Li", "2a", 0.75, 0.25, 0], ["Bi", "2c", 0.25, 0.25, 0.3159], ["O", "2c", 0.25, 0.25, 0.0953], ["O", "2c", 0.25, 0.25, 0.675]]}}, "values": {"formation_energy_eV_per_atom": -1.578, "energy_above_hull_meV_per_atom": 61, "cohesive_energy_eV_per_atom": 4.04, "band_gap_eV": 1.28, "gap_is_direct": false, "least_direct_gap_eV": 1.3, "density_g_per_cm3": 7.5, "volume_Å3_per_atom": 13.72, "magnetic_order": "none", "formation_energy_with_spin_orbit_eV_per_atom": -1.482, "band_gap_with_spin_orbit_eV": 0.99, "least_direct_gap_with_spin_orbit_eV": 0.99, "dimensions_of_bonding": 2, "is_polar": false, "nearest_neighbours_Å": {"Li–O": 1.93, "Bi–O": 2.02}, "neighbours": {"Li": "4 O at 1.93 Å [LiO₄ tetrahedron, angles 102 to 125°]", "Bi": "5 O (1 at 2.02 and 4 at 2.43 Å) [BiO₅ square pyramid]", "O1": "4 Li at 1.93 Å and 1 Bi at 2.02 Å", "O2": "4 Bi at 2.43 Å"}, "shortest_distances_of_other_pairs_Å": {"Li–Li": 2.43, "Li–Bi": 3.38, "Bi–Bi": 3.43}, "lowest_mixture_of_other_formulas": [{"formula": "Li3BiO3", "space_group": "P-1", "share_of_atoms": 0.583, "formation_energy_eV_per_atom": -1.817, "structure_is_from": "the Materials Project"}, {"formula": "Bi2O3", "space_group": "P2_1/c", "share_of_atoms": 0.417, "formation_energy_eV_per_atom": -1.346, "structure_is_from": "the Materials Project"}], "energy_above_that_mixture_meV_per_atom": 42}, "measured": ["Measured on LiBiO2 (Ibam): volume 14.51 Å³/atom (diffraction)."], "notes_on_the_results": {"notes": ["Through its 4 O, Li shares edges with 4 Li, and corners with 4 Li (Li–O–Li 125°) and 4 Bi. Through its 5 O, Bi shares edges with 4 Bi, and corners with 4 Li and 4 Bi (Bi–O–Bi 179°).", "The strongest bonds, judged by their lengths, form layers, and the shortest contact between those is Bi–O at 3.48 Å.", "The crystal lies 61 meV per atom above another structure of this formula, one from the Materials Project in space group C2/c. That structure has a formation energy of −1.639 eV per atom and 14.2 Å³ per atom, and is listed with 16 atoms in its primitive cell. On its own mesh of k-points, that structure's gap is 2.8 eV in r²SCAN+rVV10.", "The relaxed crystal is itself among the listed phases, one from the Materials Project, and the Materials Project or the COD lists a sample in its space group.", "No moments survive from a start with parallel spins.", "The band gap is indirect, from a point near k = (0.49, 0, 0.02) to a point near k = (0.47, 0, 0.02). At their nearest, the two edges' k-points lie 0.03 Å⁻¹ apart. The least direct gap lies at a point near k = (0.48, 0, 0). Here k is in the reciprocal axes of the conventional cell."]}, "run_times": {"relaxation_and_ground_state": ["r²SCAN+rVV10 single point, 2 runs (8 atoms): 4 s (64 k-points) and 8 s (100 k-points, spin-polarised) on 4 vCPUs (AMD EPYC).", "r²SCAN+rVV10 relaxation (8 atoms, 100 k-points, 8 steps): 10 s on 4 vCPUs (AMD EPYC).", "r²SCAN+rVV10 relaxation (8 atoms, 324 k-points, 7 steps): 9 s on 16 vCPUs (AMD EPYC).", "r²SCAN+rVV10 single point with band energies, 5 runs (8 atoms, 100 k-points): from 6 s (bands at 4 k-points) to 8 s (bands at 7 k-points) on 4 vCPUs (AMD EPYC), summing to 35 s.", "r²SCAN+rVV10+SOC single point with band energies (8 atoms, 64 k-points, bands at 12 k-points): 7 s on 4 vCPUs (AMD EPYC).", "r²SCAN+rVV10+SOC single point with band energies (8 atoms, 64 k-points, with a search for the band edges over many further k-points): 7 s on 16 vCPUs (AMD EPYC).", "Together these used 8.5 vCPU-minutes."]}}